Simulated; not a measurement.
{"formula": "Li2IrPdN", "space_group": "P4/mmm", "property": "electric field gradients and quadrupole couplings", "method": {"name": "r²SCAN", "program": "dft", "known_error": "These runs use's own PAW data, which differ from the ground state's."}, "notes": ["The gradients are for atoms at rest. Vzz is the tensor's principal value of largest size. A coupling is the size of eQVzz/h, for the isotope's tabulated quadrupole moment Q (Stone, IAEA, INDC(NDS)-0833, 2021).", "Spin–orbit coupling is left out, which can move the gradients at and beside Ir. In our tests it moved some heavy elements' by next to nothing, and Bi's in Bi₂Se₃ by over half."], "caution": "Some of these results are doubtful; see the notes after them.", "structure": {"cell": {"a": 4.009, "c": 3.74}, "sites": [["Li", "2e", 0, 0.5, 0.5], ["Ir", "1a", 0, 0, 0], ["Pd", "1c", 0.5, 0.5, 0], ["N", "1b", 0, 0, 0.5]], "relaxed_in": "r²SCAN", "starting_structure": "a calculated one from the Alexandria database"}, "values": {"sites": {"Li": {"Vzz_1e21_V_per_m2": 0.15, "asymmetry": 0.38, "isotope": "7Li", "quadrupole_coupling_size_MHz": 0.141, "highest_NQR_line_MHz": 0.072}, "Ir": {"Vzz_1e21_V_per_m2": -35.4, "asymmetry": 0.0, "Vzz_axis": "along c (towards a neighbouring N)", "isotope": "191Ir", "quadrupole_coupling_size_MHz": 699, "highest_NQR_line_MHz": 349}, "Pd": {"Vzz_1e21_V_per_m2": null}, "N": {"Vzz_1e21_V_per_m2": -4.25, "asymmetry": 0.0, "isotope": "14N", "quadrupole_coupling_size_MHz": 2.1, "highest_NQR_line_MHz": 1.57}}}, "ground_state": {"method": "r²SCAN", "program": "dft", "energy_above_hull_meV_per_atom": 20, "magnetic_order": "none"}, "notes_on_the_results": {"notes": ["In 10²¹ V/m², Vzz comes out as +9.11 (asymmetry 0.00) at Pd. That isn't given as a value, since it's what is left of large parts that cancel, on which our codes have disagreed.", "By Löwdin's projections in the DFT code, Ir's d orbitals hold 7.79 electrons, and dxy + dx²−y² − (dxz + dyz)/2 − dz² is +0.94, with z along the axis of Vzz. These counts move charge from anions to cations, so they compare only between sites with like neighbours, and to about 0.03 electron. A positive imbalance makes Vzz more positive, but uneven p orbitals, which aren't counted, often outweigh it.", "The gradient at Ir is less sure than the known error says.", "At Li and N, a coarser mesh of k-points may change the gradient by up to a quarter, or by 0.04 × 10²¹ V/m² where it is small."]}, "run_times": {"this_property": ["r²SCAN single point with electric field gradients (5 atoms, 6,400 k-points): 14 s on 4 vCPUs (Intel Xeon).", "r²SCAN single point with electric field gradients on a coarser k-mesh as a check (5 atoms, 2,904 k-points): 20 s on 4 vCPUs (Intel Xeon).", "r²SCAN single point (5 atoms, 1,458 k-points): 12 s on 4 vCPUs (Intel Xeon).", "Together these used 3.1 vCPU-minutes."]}}